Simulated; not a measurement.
{"formula": "BiScO3", "space_group": "Pnma", "property": "Bader charges", "method": {"name": "r²SCAN, with Bader's analysis of the density", "program": "our DFT code", "known_error": "In our tests on over 100 crystals, our DFT code's and VASP's mean charges of an element differed by 0.01 e in the median, and by about 0.3 e at most, in perchlorates, where our DFT code's match a calculation with all the electrons."}, "notes": ["A Bader charge is not an oxidation state: in a salt it's usually smaller, and in an alloy it also counts how the atoms share the space.", "Our own script averages the atoms' charges, and gives any maximum of the density on a bond between two like atoms of a non-metal or metalloid to those atoms.", "The values leave out spin–orbit coupling.", "The remaining notes are on the crystal's structure and ground state.", "A crystal with this formula and space group has been made, but this one began from another, predicted structure, and needn't have the same arrangement of atoms.", "A real form can lie above another if it is made at high pressure or temperature. DFT can also misrank two forms, as r²SCAN puts rutile above anatase, and hcp Co above bcc.", "With spin–orbit coupling a gap in r²SCAN is usually too narrow, so it needn't be nearer the real one than the gap without."], "structure": {"cell": {"a": 5.866, "b": 8.035, "c": 5.549}, "sites": [["Bi", "4c", 0.0402, 0.25, 0.4898], ["Sc", "4a", 0, 0, 0], ["O", "4c", 0.4644, 0.25, 0.6166], ["O", "8d", 0.1907, 0.555, 0.6822]], "relaxed_in": "r²SCAN", "starting_structure": "a calculated one from the Alexandria database"}, "values": {"mean_charges_e": {"Bi": 1.91, "Sc": 2.1, "O": -1.34}, "mean_basin_volumes_Å3": {"Bi": 17.3, "Sc": 8.3, "O": 13.3}}, "ground_state": {"method": "r²SCAN", "program": "our DFT code", "energy_above_hull_meV_per_atom": 36, "magnetic_order": "none"}, "notes_on_the_results": {"notes": ["The remaining notes are on the crystal's structure and ground state.", "Another structure of this formula, one from the Materials Project in space group C2/c, lies 11 meV per atom below the crystal.", "Without spin–orbit coupling, a wide gap in r²SCAN of an oxide of Bi is typically within about 10% of the measured edge of absorption."]}, "run_times": {"this_property": ["Our DFT code, r²SCAN single point with Bader charges (20 atoms, 150 k-points): 27 s on 4 vCPUs (AMD EPYC)."]}}